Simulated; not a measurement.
{"formula": "ScHfRhZn", "space_group": "P4mm", "property": "relaxed structure and formation energy", "method": {"name": "r²SCAN", "program": "dft", "known_error": "On alloys and other crystals with few anions or none in our tests, it missed measured formation enthalpies by 0.05 eV per atom and volumes by 1.5% on average. Its competing phases and elements may have used any of our builds. Put on one zero, their energies agreed within 0.13 meV per atom in nine of ten, but about one magnetic run in fifty ended in another state."}, "notes": ["A learned potential took the relaxation's first steps, and DFT finished it. No distortion of lower symmetry was looked for, except any that an order of spins or orbitals brings, so the crystal may be unstable against one.", "The values with spin–orbit coupling rest on a further run, with no atom moved. All the others leave it out.", "The hull is built from a list of measured and predicted phases of these elements, in the same method. Most of those were relaxed by a learned potential and then loosely by DFT, which in a few left the potential's cell as it was.", "In our tests the cohesive energies of 22 transition metals missed by 0.4 eV per atom on average, and a compound carries its elements' errors in proportion.", "The states at the Fermi level are averaged over about 0.1 eV.", "The formation energy is relative to hcp Sc (ferromagnetic in r²SCAN, unlike the real metal; the moments lower that metal by about 40 meV per Sc atom), hcp Hf, fcc Rh and hcp Zn.", "Our list of phases has no other structure of this formula, so none was compared."], "structure": {"cell": {"a": 3.259, "c": 6.611}, "sites": [["Sc", "1a", 0, 0, 0], ["Hf", "1a", 0, 0, 0.4879], ["Rh", "1b", 0.5, 0.5, 0.2557], ["Zn", "1b", 0.5, 0.5, 0.742]], "relaxed_in": "r²SCAN", "before_relaxation": {"source": "a calculated one from the Alexandria database", "space_group": "P4mm", "cell": {"a": 3.301, "c": 6.556}, "sites": [["Sc", "1a", 0, 0, 0], ["Hf", "1a", 0, 0, 0.4864], ["Rh", "1b", 0.5, 0.5, 0.2574], ["Zn", "1b", 0.5, 0.5, 0.7432]]}}, "values": {"formation_energy_eV_per_atom": -0.644, "energy_above_hull_meV_per_atom": 33, "cohesive_energy_eV_per_atom": 4.97, "band_gap_eV": 0.0, "states_at_fermi_level_per_eV_per_atom": 0.75, "unenhanced_sommerfeld_coefficient_mJ_per_K2_per_mol_of_atoms": 1.76, "density_g_per_cm3": 9.26, "volume_Å3_per_atom": 17.56, "magnetic_order": "none", "formation_energy_with_spin_orbit_eV_per_atom": -0.645, "band_gap_with_spin_orbit_eV": 0.0, "states_at_fermi_level_with_spin_orbit_per_eV_per_atom": 0.75, "dimensions_of_bonding": 3, "is_polar": true, "nearest_neighbours_Å": {"Hf–Rh": 2.77, "Hf–Zn": 2.85, "Sc–Rh": 2.86}, "neighbours": {"Sc": "4 Rh at 2.86 Å, 4 Zn at 2.87 Å, 2 Hf at 3.23 and 3.39 Å and 4 Sc at 3.26 Å", "Hf": "4 Rh at 2.77 Å, 4 Zn at 2.85 Å, 2 Sc at 3.23 and 3.39 Å and 4 Hf at 3.26 Å", "Rh": "4 Hf at 2.77 Å, 4 Sc at 2.86 Å, 1 Zn at 3.21 Å and 4 Rh at 3.26 Å", "Zn": "4 Hf at 2.85 Å, 4 Sc at 2.87 Å, 1 Rh at 3.21 Å and 4 Zn at 3.26 Å"}, "lowest_mixture_of_other_formulas": [{"formula": "HfRh", "space_group": "Cmcm", "share_of_atoms": 0.5, "formation_energy_eV_per_atom": -0.946, "structure_is_by_analogy": true}, {"formula": "ScZn", "space_group": "Pm-3m", "share_of_atoms": 0.5, "formation_energy_eV_per_atom": -0.407, "structure_is_from": "the Materials Project"}], "energy_above_that_mixture_meV_per_atom": 33}, "notes_on_the_results": {"notes": ["No lower state came from starting with parallel or opposed spins."]}, "run_times": {"relaxation_and_ground_state": ["The learned potential PET-MAD, first guess at the structure, which DFT may not use (4 atoms): 17 s on 4 vCPUs (Intel Xeon).", "r²SCAN single point, 11 runs: from 5 s (4 atoms, 512 k-points, light settings) to 31 s (8 atoms, 216 k-points, spin-polarised, light settings) on 4 vCPUs (AMD EPYC), summing to 2.7 min.", "r²SCAN relaxation (4 atoms, 512 k-points, 6 steps): 17 s on 4 vCPUs (AMD EPYC).", "r²SCAN relaxation (4 atoms, 2,800 k-points, 7 steps): 14 s on 16 vCPUs (AMD EPYC).", "r²SCAN single point with band energies (4 atoms, 576 k-points, bands at 269 k-points): 14 s on 4 vCPUs (AMD EPYC).", "r²SCAN single point with density of states (4 atoms, 2,000 k-points): 21 s on 4 vCPUs (AMD EPYC).", "r²SCAN+SOC single point with density of states (4 atoms, 2,000 k-points): 18 s on 16 vCPUs (AMD EPYC).", "Together these used 24 vCPU-minutes."]}}